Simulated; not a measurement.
{"formula": "Rb4PdP2Se8", "space_group": "P-1", "property": "band gap", "method": {"name": "HSE06, without phonons or spin–orbit coupling, but for the values that name the coupling", "program": "dft", "known_error": "In our tests on nine compounds of Pd, Pt or Ir without moments, none an oxide, fluoride or chloride, HSE06 missed the measured gap by 0.3 eV on average, either way."}, "notes": ["Coordinates of k are in the reciprocal axes of the conventional cell."], "values": {"band_gap_eV": 2.27, "gap_type": "indirect, but nearly direct", "valence_top_at": "Γ", "conduction_bottom_at": "zone-boundary point k = (0.5, 0, 0)", "least_direct_gap_eV": 2.3, "least_direct_gap_at": "zone-boundary point k = (0.5, 0, 0)", "band_gap_with_spin_orbit_eV": 2.27}, "structure": {"cell": {"a": 6.807, "b": 7.224, "c": 9.6, "alpha": 88.86, "beta": 79.33, "gamma": 85.4}, "sites": [["Rb", "2i", 0.2546, 0.7801, 0.5178], ["Rb", "2i", 0.2904, 0.3265, 0.1383], ["Pd", "1a", 0, 0, 0], ["P", "2i", 0.17, 0.2722, 0.737], ["Se", "2i", 0.1422, 0.8142, 0.18], ["Se", "2i", 0.2199, 0.5368, 0.822], ["Se", "2i", 0.2398, 0.2665, 0.5064], ["Se", "2i", 0.3247, 0.0352, 0.8416]], "relaxed_in": "r²SCAN+rVV10", "starting_structure": "a calculated one from the Open Quantum Materials Database"}, "ground_state": {"method": "r²SCAN+rVV10", "program": "dft", "energy_above_hull_meV_per_atom": 0, "band_gap_eV": 1.53, "magnetic_order": "none"}, "notes_on_the_results": {"notes": ["Spin–orbit coupling doesn't change the gap in r²SCAN on this structure, and so is taken not to change HSE06's."]}, "run_times": {"this_property": ["HSE06 single point with band energies (15 atoms, 24 k-points, bands at 6 k-points): 42 s on 32 vCPUs (Intel Xeon).", "r²SCAN single point (15 atoms, 24 k-points): 14 s on 4 vCPUs (Intel Xeon).", "r²SCAN single point (15 atoms, 90 k-points): 21 s on 16 vCPUs (Intel Xeon).", "r²SCAN single point with band energies, 2 runs (15 atoms, 24 k-points): 20 s (bands at 108 k-points) and 32 s (bands at 47 k-points) on 16 vCPUs (Intel Xeon).", "r²SCAN single point with band energies (15 atoms, 24 k-points, bands at 15 k-points): 69 s on 4 vCPUs (Intel Xeon).", "r²SCAN+SOC single point with band energies (15 atoms, 24 k-points, with a search for the band edges over many further k-points): 47 s on 16 vCPUs (Intel Xeon).", "Together these used 60 vCPU-minutes.", "Of these, the runs added for a study of the band edges with spin–orbit coupling (methods run: r²SCAN, r²SCAN+SOC) used 38 vCPU-minutes.", "A calculation may also rest on runs that weren't added for it."]}}